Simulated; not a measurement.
{"step": "cyclo[C(CF3)CHC(CF3)OSiO]* → SiOC(CF3)(CHC(CF3)(O))*", "face": "Rh(111)", "about": "Part of a network of reactions for the thermal atomic layer deposition of Rh on itself. The slab was cut from the crystal at rev-vdW-DF2's lattice (a = 3.811 Å), and is 6.6 Å thick, with its lowest 50% of atoms held. In rev-vdW-DF2's tests of this slab with Cl, CO and an adatom, a finer k-mesh than the energies' moved an energy of adsorption by up to 0.01 eV (0.6%), a wider cell (where the site was the same) by 0.04 eV (2.1%), and more held layers by 0.06 eV (3.0%), where the percentages are of those energies' mean size. The clean slab has no moment in rev-vdW-DF2, but r²SCAN+rVV10 has a magnetic state that is 3 meV an atom lower, which isn't used.", "method": "Plane-wave PAW DFT in our DFT code. rev-vdW-DF2 made the structures and vibrations, from starts that learned potentials proposed, and r²SCAN+rVV10, optB88-vdW and RPBE are single points on those structures. optB88-vdW is close kin to rev-vdW-DF2, so their agreement shows little, and RPBE has no dispersion, so it binds large fragments too weakly. A star marks what is adsorbed. Each fragment is alone in its cell on a clean face, where a film that grows is crowded and rough. Energies are electronic, with no zero-point energy unless they say so. The slab is Rh100, with its lowest 50 atoms held, in a cell of 1.57 nm² by 25 Å, with a dipole correction. Its k-mesh is 2×2 shifted for structures and 3×3 for energies, which are extrapolated from a Gaussian smearing of 0.2 eV. Each energy had a search for lower electronic states. rev-vdW-DF2's also tested for a magnet, and the other methods have spin only where it found one. Wavenumbers are with the slab held still, so by the reduced mass the stretch of a bond to one of its atoms is too low, by up to about half where that atom is much the lighter. Reactants and products are each at their lowest found, and apart, from runs that aren't among those timed here. Atoms count as bonded within 1.22 times the sum of their covalent radii plus 0.1 Å, and hollows of different stacking aren't told apart.", "search": "The learned potential PET-MAD began 18 scans and 40 guesses with the bonds half made, and refined the lowest, which it also tried at 24 other places. Another learned potential climbed from 32 copies of the lowest tops. DFT tried 1 of the lowest paths, and a lower one may exist. Moves between sites and conformers are taken to be faster than the step. One calculator jumped between all these structures, which is the likely cause of any warning on its trajectory's energy.", "known_errors": ["Against 15 barriers of small molecules on Ru, Rh, Ir and NiAl, derived from measurements (three are those of functionals that match molecular beams, one of them RPBE), the mean absolute error was 0.41 eV (46% of the mean size) in rev-vdW-DF2, 0.50 (55%) in r²SCAN+rVV10, 0.35 (39%) in optB88-vdW and 0.16 (18%) in RPBE. On average rev-vdW-DF2 put the 7 from the gas 0.56 eV (77%) too low, the 5 splittings on the surface 0.29 eV (31%) too low and the 3 recombinations 0.28 eV (22%) too high. In rev-vdW-DF2, 29 differences between them of over 0.2 eV (0.87 on average) were 58% off, and 86% had the right sign. So rev-vdW-DF2 missed our pass mark (0.2 eV and 25%, with differences under 50% off and 85% right in sign). RPBE met it. Trends between faces are barely tested. No measured case had a halogen, a precursor or a large ligand, or was on Mo or a silicide.", "A random 162 steps were searched again on PET-MAD alone, about three times as hard and from another seed. In rev-vdW-DF2 its top was over 0.1 eV lower (about 14% of a typical barrier) in 24, and that much higher in 11. Only 10 of the lower ones were converged saddles that lead to the products, and those were at most 0.5 eV lower.", "As a test of the program alone, VASP made r²SCAN+rVV10 single points on the same structures for 1099 steps of smaller fragments without spin. Its barriers differed from our DFT code's by a mean 0.004 eV (0.6% of their mean size), and by at most 0.03."], "outcome": "The top is a saddle that was converged on DFT's forces, with a negative curvature along its mode. DFT relaxations from its two sides gave the structures before and after it. Those could stop at 0.05 eV/Å, so either may be a shelf and no true minimum.", "top_above_the_reactants_eV": {"rev-vdW-DF2": 0.21, "r²SCAN+rVV10": 0.18, "optB88-vdW": 0.3, "RPBE": 0.54, "range": "0.36 eV, 117% of their mean size (0.12 eV without RPBE)"}, "reaction_energy_eV": {"rev-vdW-DF2": 0.03, "r²SCAN+rVV10": -0.05, "optB88-vdW": 0.13, "RPBE": 0.41, "range": "0.46 eV, 297% of their mean size (0.18 eV without RPBE)", "signs": "differ"}, "rates": {"about": "By transition-state theory, at kT/h over the highest in free energy of the top and the two sides, with no tunnelling, diffusion or count of equivalent paths. Where two fragments meet, a constant is per site, and is to be multiplied by both coverages. The adsorbate's atoms vibrate harmonically on a rigid slab, with imaginary modes and those under 50 cm⁻¹ raised to that, which understates the entropy of what is loosely bound.", "°C": [200, 300, 400], "forward": {"rev-vdW-DF2_zero_point_change_to_the_top_eV": -0.04, "rev-vdW-DF2_prefactor_over_the_top_at_300_°C_per_s": "1.8e+12", "log10_rate_constant_per_s": {"rev-vdW-DF2": [10.5, 10.8, 11.1], "r²SCAN+rVV10": [10.8, 11.0, 11.2], "optB88-vdW": [9.5, 10.0, 10.3], "RPBE": [6.9, 7.9, 8.5], "range": [3.9, 3.1, 2.7], "range_without_RPBE": [1.3, 1.0, 0.9]}}, "backward": {"rev-vdW-DF2_zero_point_change_to_the_top_eV": -0.01, "rev-vdW-DF2_prefactor_over_the_top_at_300_°C_per_s": "3.2e+12", "log10_rate_constant_per_s": {"rev-vdW-DF2": [10.7, 11.1, 11.3], "r²SCAN+rVV10": [10.1, 10.5, 10.8], "optB88-vdW": [10.8, 11.1, 11.3], "RPBE": [11.2, 11.4, 11.6], "range": [1.1, 0.9, 0.8], "range_without_RPBE": [0.7, 0.6, 0.5]}}}, "in_rev-vdW-DF2": {"apart": {"cyclo[C(CF3)CHC(CF3)OSiO]*": "C to 1 Rh; O to 1 Rh; Si to 3 Rh", "SiOC(CF3)(CHC(CF3)(O))*": "O to 2 Rh; C to 1 Rh (×3); Si to 3 Rh"}, "along_the_path": {"before": {"eV_against_the_top_on_the_structures_mesh": -0.17, "parting_O13–Si14_Å": 1.82, "bonded": "C to 1 Rh (×3); O to 1 Rh; Si to 3 Rh"}, "top": {"eV_against_the_top_on_the_structures_mesh": 0.0, "parting_O13–Si14_Å": 2.33, "bonded": "C to 1 Rh (×3); O to 1 Rh; Si to 3 Rh"}, "after": {"eV_against_the_top_on_the_structures_mesh": -0.16, "parting_O13–Si14_Å": 3.01, "bonded": "C to 1 Rh (×3); O to 2 Rh; Si to 3 Rh"}}, "at_the_top": {"bonds_to_the_slab_Å": {"C5–Rh(s)": [2.18], "C6–Rh(s)": [2.19], "C8–Rh(s)": [2.12], "O13–Rh(s)": [2.12], "Si14–Rh(s)": [2.31, 2.34, 2.35]}, "own_bonds_Å": {"F1–C2": 1.36, "C2–F3": 1.35, "C2–F4": 1.36, "C2–C5": 1.53, "C5–C6": 1.44, "C6–C8": 1.48, "C8–C9": 1.53, "C9–F10": 1.36, "C9–F11": 1.36, "C9–F12": 1.35, "C8–O13": 1.38, "C5–O15": 1.4, "Si14–O15": 1.69}, "bader_charge_e": 0.03, "bader_charges_e": {"F1": -0.64, "C2": 1.75, "F3": -0.61, "F4": -0.63, "C5": 0.47, "C6": -0.07, "C8": 0.51, "C9": 1.75, "F10": -0.64, "F11": -0.61, "F12": -0.64, "O13": -0.99, "Si14": 1.58, "O15": -1.28}, "work_function_eV": {"clean": 5.42, "with_it": 5.62}, "d_band_centre_of_the_bonded_atoms_when_clean_eV": -1.77, "largest_move_of_a_slab_atom_Å": 0.32, "wavenumbers_cm-1": "75i 47 59 64 67 76 81 142 165 190 194 214 241 275 282 299 347 381 391 436 450 473 508 541 552 601 609 681 724 734 775 807 882 954 984 1062 1071 1085 1090 1149 1171 1200 1222 1377 3048", "structure_Å": "F1 0.00 0.00 2.96; C2 1.08 -0.78 3.21; F3 1.31 -0.71 4.54; F4 0.75 -2.06 2.93; C5 2.32 -0.32 2.44; C6 2.48 1.09 2.21; H7 1.66 1.74 2.52; C8 3.80 1.74 2.09; C9 4.04 2.84 3.13; F10 3.01 3.72 3.18; F11 4.15 2.29 4.37; F12 5.18 3.53 2.90; O13 4.90 0.91 2.01; Si14 4.60 -1.37 1.69; O15 3.38 -1.13 2.84; Rh(s) 2.07 0.07 0.32; Rh(s) 3.46 2.47 0.12; Rh(s) 4.83 0.23 0.00; Rh(s) 3.36 -2.29 -0.03; Rh(s) 6.15 -2.22 0.15"}}, "run_times": ["a search for a fragment's poses with the learned potential PET-MAD (115 atoms): 864 s on 16 vCPUs (Intel Xeon).", "a search for a step's saddles with the learned potential PET-MAD (115 atoms): 995 s on 16 vCPUs (AMD EPYC).", "rev-vdW-DF2 search for a saddle and its ends in our DFT code, with the learned potential PET-MAD choosing the steps (115 atoms): 883 s on 16 vCPUs (AMD EPYC).", "rev-vdW-DF2 relaxation of a slab in our DFT code (100 atoms): 59 s on 16 vCPUs (AMD EPYC).", "rev-vdW-DF2 single point on a slab in our DFT code, with a search for lower electronic states, 3 runs (100 to 115 atoms): 37 to 1,333 s each on 16 vCPUs (AMD EPYC).", "r²SCAN+rVV10 single point on a slab in our DFT code, with a search for lower electronic states, 2 runs (100 to 115 atoms): 352 to 649 s each on 16 vCPUs (AMD EPYC).", "optB88-vdW single point on a slab in our DFT code, with a search for lower electronic states, 2 runs (100 to 115 atoms): 75 to 141 s each on 16 vCPUs (AMD EPYC, Intel Xeon).", "RPBE single point on a slab in our DFT code, with a search for lower electronic states, 2 runs (100 to 115 atoms): 57 to 112 s each on 16 vCPUs (AMD EPYC).", "searches for saddles and their ends with a learned potential, and not DFT (115 atoms): 9 s on one shared H100.", "rev-vdW-DF2 force constants of an adsorbate by finite differences in our DFT code, 3 runs (115 atoms): 1,282 to 3,772 s each on 16 vCPUs (AMD EPYC, Intel Xeon)."]}